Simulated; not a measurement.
{"material": "amorphous SiO₂/largely crystalline HfO₂ with an oxide layer of 50% Dy and 50% Sn", "family": "dipole layers between amorphous silica and largely crystalline hafnia", "design": {"dopant": "Sn", "codopant": "Dy", "share": 50}, "added_cations_1e14_per_cm2": {"Dy": 3.63, "Sn": 3.63}, "method": "Learned potentials made this structure. NEP89 quenched the two films, and PET-MAD relaxed them, and then, with every mass set to 25 u, melted the middle of the stack at 5000 K, held it at 3200 K for 4.5 ps, cooled it to 1400 K in 9 ps and then to 100 K, and relaxed it. r²SCAN in our DFT code at 500 eV (PAW, Γ point, dipole correction) then relaxed it for up to 12 steps, towards 0.12 eV/Å. Atoms tagged 0 stayed where the potentials put them, and those tagged 2 moved as one body. The undoped stacks' and crystalline oxides' values were calculated beforehand in our DFT code, with the same PAW files. A threshold shift is the vacuum step of a blank, which is the same stack with a layer of HfO₂, less this stack's. The learned potential is poor for open 4f shells, so it melted Y in place of Dy, and only the DFT relaxation tells the two apart. There Dy is trivalent, with its 4f electrons held in the core, so their levels are left out of the gap.", "check_against_measurements": "This method missed its check: for six elements, differences between mean shifts were 0.32 V off, where 0.25 was allowed and predicting no change gives 0.44. That supports a large change's direction, and not its size. The other quantities are unchecked. Measured with Dy alone, in other stacks: about −0.25 V from a 1 nm cap, of which an unknown share reached the interface (Van Elshocht et al., Journal of Vacuum Science and Technology B 27, 209, 2009). No measured shift was compared for Sn.", "limits": "There is no silicon channel, gate metal or fixed charge, and the layer was put at the interface by hand. The potentials have no explicit long-range electrostatics. PET-MAD's energies favour large dipoles more than r²SCAN's do, so it probably exaggerates differences between layers. The slab's free faces can set its gap. The melt's height is fixed by an assumed volume for each oxide, which the added thickness mostly repeats.", "note": "This is one small glass. Its step scatters from glass to glass by 0.6 to 1.2 V, depending on the layer, so only the mean of many is a prediction. A state's shares are as our DFT code divides it among the atoms, and another division would give other shares.", "caution": "Some of these results are doubtful; see the notes after them.", "zero_of_the_shifts": "The blank only adds HfO₂ to HfO₂, which should shift nothing, yet its vacuum step lies 0.26 ± 0.05 V from that of the stack with no layer, for an unknown cause. So the zero of these shifts is unsure by about that much, and those from the blank were mostly more negative than the measured ones. This layer's mean shift is negative from the blank and positive from the stack with no layer, so the calculation doesn't show which way it moves a threshold.", "threshold_shift_of_all_cells_V": {"mean": -0.231, "standard_error": 0.069, "cells": 121, "mean_from_the_stack_with_no_layer": 0.03}, "r2SCAN": {"vacuum_step_hafnia_less_silica_eV": -1.744, "slab_gap_eV": 3.933, "highest_filled_state_shares": {"O": 0.96, "Si": 0.0, "Hf": 0.01, "Sn": 0.01, "Dy": 0.01}, "lowest_empty_state_shares": {"O": 0.45, "Si": 0.0, "Hf": 0.53, "Sn": 0.02, "Dy": 0.01}, "threshold_shift_V": -0.032, "largest_force_left_eV_per_angstrom": 0.104, "dopants": {"Dy": {"effective_coordination_number": 5.19, "oxygen_bond_angstrom": 2.263, "share_of_its_oxygens_on_Si": 0.35, "share_of_its_oxygens_on_Hf": 0.53}, "Sn": {"effective_coordination_number": 5.6, "oxygen_bond_angstrom": 2.046, "share_of_its_oxygens_on_Si": 0.39, "share_of_its_oxygens_on_Hf": 0.44}}, "Si_O_Si_bridges": 42, "oxygens_on_one_Si": 12, "O_O_bonds": 0}, "structure_from_the_learned_potentials": {"cell_angstrom": [10.5, 10.5, 30.0], "elements": "O O Si O Si Si Si O O O O Si O O O O O O O Si O Si O Si O Si Si O O Si O Si O O O O O Si O O Si O Si Si O O Si O O O O Si Si O O O Si O Si O O O O O O O O Si O Si Si O O O O O Hf O O Hf Hf Hf O O Hf O O O O O Hf O O Hf Hf Hf Hf O O O O O Hf O Hf O O O Hf O O O O O O O Hf Hf Hf Hf Hf O Hf Hf O O O O O O Hf O O Hf O O O Hf O O Hf O O O O O O O Sn O Sn O Sn O O Dy Dy Dy O Sn O Dy O O O O", "tags": "1010111001001001011010101001001001000011101110100000010011100111011000101121211111112112222112121211112112212112222211111121211111112111122111111111111111111111111111", "positions_angstrom": [[3.828, 1.213, 10.128], [4.858, 1.587, 7.802], [4.998, 6.917, 9.644], [4.294, 5.002, 6.88], [10.216, 3.837, 14.546], [5.828, 3.554, 12.327], [1.142, 10.307, 13.33], [9.667, 4.363, 6.285], [8.791, 8.791, 8.428], [1.043, 4.465, 15.208], [9.619, 6.216, 7.948], [8.195, 3.984, 6.906], [4.018, 6.145, 10.661], [8.882, 0.385, 5.334], [7.023, 5.058, 6.55], [10.467, 3.268, 13.038], [2.601, 3.229, 6.069], [6.934, 3.71, 11.086], [5.159, 2.028, 12.254], [2.325, 1.642, 6.17], [0.426, 0.815, 12.208], [7.65, 1.052, 6.179], [2.579, 0.47, 13.615], [9.894, 7.629, 8.685], [6.53, 0.793, 10.444], [5.708, 5.776, 7.137], [1.197, 8.036, 6.409], [1.33, 8.788, 12.716], [0.794, 8.129, 8.006], [0.125, 5.529, 6.854], [5.877, 8.062, 10.329], [8.999, 10.402, 8.434], [2.305, 1.253, 7.773], [5.459, 6.527, 12.816], [0.942, 1.291, 5.427], [7.701, 0.554, 7.731], [5.988, 5.991, 8.725], [3.509, 1.893, 8.68], [9.045, 0.355, 9.981], [1.065, 7.319, 14.894], [4.078, 5.915, 12.241], [0.524, 9.231, 5.556], [7.952, 0.414, 11.188], [5.065, 0.829, 11.108], [0.119, 6.431, 12.542], [8.339, 3.732, 8.502], [1.323, 7.256, 13.29], [3.242, 3.494, 8.689], [4.696, 9.592, 7.246], [5.389, 7.23, 6.476], [7.774, 2.646, 6.127], [4.857, 0.524, 6.544], [4.173, 8.086, 7.153], [8.946, 5.305, 10.63], [3.883, 7.493, 8.647], [3.593, 0.827, 5.561], [8.401, 3.878, 10.169], [4.864, 10.076, 12.15], [9.39, 6.608, 11.475], [1.544, 5.079, 7.514], [6.196, 0.616, 5.646], [8.436, 1.531, 12.305], [4.358, 4.318, 12.392], [9.983, 7.557, 10.296], [0.556, 6.672, 5.788], [9.622, 2.868, 10.61], [6.356, 3.81, 13.85], [10.387, 0.167, 5.914], [2.803, 8.039, 6.293], [2.924, 4.26, 7.284], [9.952, 2.114, 12.038], [10.269, 0.291, 7.524], [5.226, 2.704, 21.196], [8.759, 0.764, 21.783], [6.2, 4.464, 22.843], [6.162, 0.732, 18.687], [1.925, 6.211, 23.82], [5.137, 6.196, 21.316], [5.421, 4.736, 18.831], [3.667, 6.093, 18.949], [1.176, 5.417, 16.964], [4.11, 1.266, 17.083], [6.506, 9.047, 17.378], [8.612, 7.966, 21.879], [9.61, 0.962, 23.597], [5.87, 2.714, 16.875], [0.252, 9.081, 20.121], [6.198, 0.964, 22.85], [8.396, 2.712, 23.944], [3.255, 7.962, 23.781], [7.088, 6.217, 22.224], [4.728, 10.283, 15.771], [3.286, 5.168, 17.12], [1.926, 9.708, 23.823], [4.12, 7.922, 21.994], [7.089, 2.713, 22.225], [2.088, 2.737, 19.252], [8.394, 6.206, 23.94], [5.318, 7.22, 18.514], [0.719, 3.992, 18.26], [6.106, 8.38, 14.177], [10.159, 5.953, 19.836], [9.612, 4.463, 23.584], [0.89, 9.442, 17.285], [6.115, 2.811, 19.004], [3.251, 0.96, 23.77], [0.174, 2.704, 22.881], [2.847, 9.755, 22.038], [7.089, 9.714, 22.228], [8.663, 4.498, 21.796], [2.795, 6.255, 22.034], [8.394, 9.708, 23.95], [0.173, 6.21, 22.884], [0.172, 9.708, 22.893], [6.198, 7.964, 22.851], [0.886, 4.457, 24.657], [4.074, 4.485, 21.899], [4.127, 0.966, 22.003], [5.285, 9.176, 19.091], [9.218, 7.648, 19.914], [10.188, 8.199, 16.127], [9.78, 2.518, 15.428], [9.611, 7.962, 23.593], [10.383, 0.634, 20.415], [3.253, 4.464, 23.769], [7.68, 2.711, 20.31], [3.529, 8.058, 19.991], [4.093, 2.296, 18.882], [9.555, 0.829, 18.657], [7.978, 4.172, 18.286], [6.854, 5.891, 18.133], [5.18, 9.76, 21.174], [0.885, 0.962, 24.666], [9.386, 4.143, 19.78], [7.447, 9.337, 20.087], [1.807, 0.692, 19.848], [8.23, 0.447, 16.376], [1.924, 2.709, 23.818], [0.884, 7.957, 24.665], [1.971, 7.063, 18.234], [1.948, 9.058, 18.93], [7.547, 6.385, 20.081], [2.141, 1.8, 17.353], [2.797, 2.614, 21.936], [7.832, 9.567, 11.996], [8.994, 8.432, 18.068], [9.986, 6.384, 16.857], [8.409, 8.243, 15.28], [4.48, 0.732, 13.991], [6.532, 0.855, 14.304], [6.831, 9.665, 15.454], [8.827, 4.662, 14.59], [6.328, 8.341, 12.205], [2.744, 6.454, 12.995], [3.684, 9.996, 18.238], [7.44, 6.342, 14.385], [7.581, 2.527, 15.303], [4.665, 4.273, 15.659], [0.202, 2.657, 20.286], [7.947, 10.204, 18.259], [3.936, 2.276, 15.232], [0.266, 0.965, 16.534], [3.027, 4.494, 20.05], [6.366, 5.635, 16.188], [0.291, 10.17, 14.728], [8.066, 7.012, 12.328]]}, "structure_after_r2SCAN": {"cell_angstrom": [10.5, 10.5, 30.0], "elements": "O O Si O Si Si Si O O O O Si O O O O O O O Si O Si O Si O Si Si O O Si O Si O O O O O Si O O Si O Si Si O O Si O O O O Si Si O O O Si O Si O O O O O O O O Si O Si Si O O O O O Hf O O Hf Hf Hf O O Hf O O O O O Hf O O Hf Hf Hf Hf O O O O O Hf O Hf O O O Hf O O O O O O O Hf Hf Hf Hf Hf O Hf Hf O O O O O O Hf O O Hf O O O Hf O O Hf O O O O O O O Sn O Sn O Sn O O Dy Dy Dy O Sn O Dy O O O O", "tags": "1010111001001001011010101001001001000011101110100000010011100111011000101121211111112112222112121211112112212112222211111121211111112111122111111111111111111111111111", "positions_angstrom": [[3.865, 1.19, 10.11], [4.858, 1.587, 7.802], [5.004, 6.914, 9.628], [4.294, 5.002, 6.88], [10.427, 3.777, 14.366], [5.948, 3.49, 12.264], [1.267, 10.225, 13.23], [9.667, 4.363, 6.285], [8.791, 8.791, 8.428], [1.234, 4.432, 15.032], [9.619, 6.216, 7.948], [8.195, 3.984, 6.906], [4.085, 6.06, 10.626], [8.882, 0.385, 5.334], [7.023, 5.058, 6.55], [10.696, 3.216, 12.858], [2.601, 3.229, 6.069], [7.024, 3.662, 11.016], [5.25, 1.985, 12.185], [2.325, 1.642, 6.17], [0.551, 0.725, 12.107], [7.65, 1.052, 6.179], [2.667, 0.42, 13.62], [9.894, 7.629, 8.685], [6.607, 0.749, 10.419], [5.708, 5.776, 7.137], [1.197, 8.036, 6.409], [1.512, 8.713, 12.629], [0.794, 8.129, 8.006], [0.125, 5.529, 6.854], [5.869, 8.073, 10.305], [8.999, 10.402, 8.434], [2.305, 1.253, 7.773], [5.58, 6.448, 12.746], [0.942, 1.291, 5.427], [7.701, 0.554, 7.731], [5.988, 5.991, 8.725], [3.509, 1.893, 8.68], [9.1, 0.315, 9.984], [1.294, 7.249, 14.839], [4.194, 5.838, 12.2], [0.524, 9.231, 5.556], [8.02, 0.392, 11.195], [5.129, 0.786, 11.048], [0.221, 6.404, 12.521], [8.339, 3.732, 8.502], [1.474, 7.194, 13.228], [3.242, 3.494, 8.689], [4.696, 9.592, 7.246], [5.389, 7.23, 6.476], [7.774, 2.646, 6.127], [4.857, 0.524, 6.544], [4.173, 8.086, 7.153], [9.108, 5.213, 10.64], [3.883, 7.493, 8.647], [3.593, 0.827, 5.561], [8.495, 3.827, 10.141], [4.918, 10.035, 12.091], [9.504, 6.554, 11.439], [1.544, 5.079, 7.514], [6.196, 0.616, 5.646], [8.578, 1.507, 12.287], [4.477, 4.251, 12.397], [10.044, 7.539, 10.282], [0.556, 6.672, 5.788], [9.706, 2.779, 10.505], [6.534, 3.739, 13.75], [10.387, 0.167, 5.914], [2.803, 8.039, 6.293], [2.924, 4.26, 7.284], [10.101, 2.043, 11.926], [10.269, 0.291, 7.524], [5.585, 2.633, 20.988], [9.101, 0.699, 21.568], [6.571, 4.38, 22.617], [6.458, 0.669, 18.537], [2.296, 6.127, 23.593], [5.494, 6.115, 21.109], [5.688, 4.656, 18.681], [3.93, 6.027, 18.729], [1.383, 5.42, 16.772], [4.355, 1.232, 16.933], [6.791, 9.004, 17.206], [8.982, 7.869, 21.652], [9.981, 0.878, 23.371], [6.066, 2.65, 16.71], [0.56, 9.021, 19.912], [6.569, 0.88, 22.624], [8.767, 2.628, 23.718], [3.626, 7.878, 23.555], [7.459, 6.133, 21.998], [4.915, 10.211, 15.646], [3.506, 5.09, 16.936], [2.296, 9.624, 23.597], [4.488, 7.835, 21.778], [7.46, 2.629, 21.999], [2.369, 2.706, 19.07], [8.765, 6.122, 23.714], [5.579, 7.136, 18.254], [0.945, 3.951, 18.049], [6.238, 8.3, 14.11], [10.458, 5.896, 19.625], [9.983, 4.378, 23.358], [1.193, 9.417, 17.094], [6.383, 2.737, 18.835], [3.622, 0.876, 23.544], [0.545, 2.62, 22.655], [3.204, 9.678, 21.817], [7.46, 9.63, 22.002], [9.022, 4.416, 21.567], [3.152, 6.173, 21.815], [8.765, 9.624, 23.724], [0.544, 6.126, 22.658], [0.543, 9.624, 22.666], [6.569, 7.88, 22.625], [1.256, 4.373, 24.431], [4.434, 4.409, 21.675], [4.489, 0.883, 21.78], [5.569, 9.081, 18.884], [9.539, 7.601, 19.676], [10.378, 8.201, 15.983], [10.001, 2.45, 15.234], [9.981, 7.878, 23.367], [10.691, 0.58, 20.178], [3.624, 4.38, 23.543], [8.017, 2.633, 20.08], [3.839, 7.978, 19.786], [4.361, 2.191, 18.763], [9.866, 0.8, 18.421], [8.241, 4.077, 18.05], [7.11, 5.782, 17.948], [5.537, 9.66, 20.964], [1.256, 0.878, 24.44], [9.701, 4.079, 19.515], [7.821, 9.274, 19.896], [2.104, 0.631, 19.639], [8.457, 0.411, 16.181], [2.295, 2.625, 23.591], [1.255, 7.873, 24.438], [2.229, 7.02, 18.035], [2.25, 9.01, 18.719], [7.86, 6.329, 19.846], [2.402, 1.78, 17.186], [3.151, 2.524, 21.714], [7.888, 9.554, 12.018], [9.302, 8.456, 17.856], [10.159, 6.346, 16.698], [8.604, 8.184, 15.104], [4.607, 0.653, 13.892], [6.677, 0.806, 14.17], [7.037, 9.629, 15.288], [9.031, 4.589, 14.401], [6.431, 8.268, 12.15], [2.866, 6.368, 12.944], [3.991, 9.945, 18.08], [7.66, 6.289, 14.299], [7.789, 2.464, 15.134], [4.856, 4.221, 15.438], [0.505, 2.602, 20.092], [8.222, 10.193, 18.071], [4.123, 2.223, 15.078], [0.54, 0.942, 16.355], [3.31, 4.437, 19.856], [6.571, 5.525, 16.026], [0.382, 10.049, 14.601], [8.151, 6.969, 12.223]]}, "notes_on_the_results": {"known_limit": "Where our DFT code holds a lanthanide's 4f shell in the core, it uses pslibrary's PAW files with an added f projector. That projector was set by agreement with VASP, so a repeat in VASP isn't wholly independent. "}, "run_times": ["melt and quench of 2 cells with the learned potential PET-MAD, 64 runs (166 atoms): 2,540 to 7,335 s each on 4 vCPUs (AMD EPYC, Intel Xeon).", "r²SCAN relaxation in our DFT code, 127 runs (166 atoms): 110 to 2,167 s each on 16 vCPUs (AMD EPYC, Intel Xeon).", "HSE06 single point in our DFT code, 3 runs (166 atoms): 571 to 743 s each on 16 vCPUs (AMD EPYC)."]}